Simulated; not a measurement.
{"formula": "NaPd3Ge2", "space_group": "Imma", "property": "plasma frequency and Fermi velocity", "method": {"name": "r²SCAN", "program": "The DFT code and BoltzTraP2 26.3.1", "known_error": "In our tests on 28 metals, its plasma frequencies missed the measured ones by 13% in the median and were mostly too high, most of all in the magnets Fe and FeSn, at 1.7 and 2.6 times the measured."}, "notes": ["BoltzTraP2 interpolated the bands from 1269 irreducible k-points. The sums over the Fermi surface are at 300 K, without spin–orbit coupling. The plasma frequency is Drude's, unscreened. All electrons are taken to have one mean free path λ, which isn't calculated. Correlations that make electrons heavier are left out."], "structure": {"cell": {"a": 7.294, "b": 10.011, "c": 5.8}, "sites": [["Na", "4e", 0, 0.25, 0.7126], ["Pd", "4c", 0.25, 0.25, 0.25], ["Pd", "8f", 0.2991, 0, 0], ["Ge", "8h", 0, 0.0786, 0.1859]], "relaxed_in": "r²SCAN", "starting_structure": "a calculated one from the Open Quantum Materials Database"}, "values": {"plasma_frequency_eV": 2.84, "rms_fermi_velocity_1e5_m_per_s": 5.32, "resistivity_times_mean_free_path_1e-16_ohm_m2": 34.8, "lowest_plasma_frequency_eV": 2.72, "highest_plasma_frequency_eV": 3.04, "resistivity_times_mean_free_path_along_best_axis_1e-16_ohm_m2": 33.8, "resistivity_times_mean_free_path_along_worst_axis_1e-16_ohm_m2": 35.5}, "ground_state": {"method": "r²SCAN", "program": "dft", "energy_above_hull_meV_per_atom": 0, "magnetic_order": "none"}, "notes_on_the_results": {"notes": ["The plasma frequency is 3.04 eV along a, 2.76 along c and 2.72 along b, with a root mean square of 2.84. On their own k-mesh, these sums have 0.19 states per eV and atom at the Fermi level.", "The resistivity times λ is 33.8 × 10⁻¹⁶ Ω m² along c, 35.0 along a and 35.5 along b, with a harmonic mean of 34.8."]}, "run_times": {"this_property": ["r²SCAN single point with band energies, 8 runs (12 atoms, 240 k-points): from 19 s (bands at 188 k-points) to 34 s (bands at 635 k-points) on 16 vCPUs (AMD EPYC), summing to 3.7 min.", "BoltzTraP2, band interpolation and Boltzmann transport, 4 runs (12 atoms, 5 bands): from 5 s (72 irreducible k-points) to 12 s (1,269 irreducible k-points) on 4 vCPUs (AMD EPYC), summing to 28 s.", "Together these used 61 vCPU-minutes."]}}